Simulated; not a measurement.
{"series": "Loss of C2H4 from M(OMe)4(C2H4) as a neutral molecule, in the gas", "what_changes": "the central atom, M", "about": "These values are gathered from the members' own records, and the series may have further members that aren't given here. A pair of members is compared in the methods that have both. The methods disagree on it if two put it in opposite orders, each by more than any stated margin, and it's otherwise too close to tell if one is within that margin. Signs are counted likewise. A percentage is null where the mean size is within the margin. Agreement between methods doesn't show that they're right.", "quantities": [{"quantity": "the reaction's enthalpy at 298 K, in kJ/mol", "methods_and_checks": ["Single points, in Gaussian bases, on PBE0-D3(BJ) structures, with shared vibrational and spin–orbit terms. CCSD(T) is in a triple-zeta basis, with MP2's correction to quadruple zeta. A member may never have been made. The check that follows covers only the members that are marked as within it. On 25 measured binding enthalpies of neutral ligands (mostly CO on transition metals, and amines and ethers on group 13), ωB97M-V is off by a mean of 13 kJ/mol (12%), and misses the marks that were set beforehand."], "members": [{"member": "Ti(OMe)4(C2H4)", "note": "In the lowest form found, C2H4 is only loosely held, over 1.3 times the sum of the covalent radii from the centre.", "ωB97M-V": 9.3, "PBE0-D3(BJ)": 10.6, "r²SCAN-D4": 8.9, "ωB97M(2)": 9.1, "CCSD(T)": 11.5}, {"member": "Zr(OMe)4(C2H4)", "note": "In the lowest form found, C2H4 is only loosely held, over 1.3 times the sum of the covalent radii from the centre.", "ωB97M-V": 11.9, "PBE0-D3(BJ)": 11.6, "r²SCAN-D4": 11.8, "ωB97M(2)": 9.7, "CCSD(T)": 11.3}, {"member": "Hf(OMe)4(C2H4)", "note": "In the lowest form found, C2H4 is only loosely held, over 1.3 times the sum of the covalent radii from the centre.", "ωB97M-V": 11.5, "PBE0-D3(BJ)": 10.9, "r²SCAN-D4": 10.8, "ωB97M(2)": 9.6, "CCSD(T)": 10.3}], "agreement": {"margin": 4.0, "all methods": {"on_each_member's_sign": {"agree": 3, "disagree": 0}, "on_each_pair's_order": {"agree": 0, "disagree": 0, "too_close_to_tell": 3}}, "PBE0-D3(BJ) against ωB97M-V": {"on_each_member's_sign": {"agree": 3, "disagree": 0}, "on_each_pair's_order": {"agree": 0, "disagree": 0, "too_close_to_tell": 3}, "mean_difference": 0.133, "mean_absolute_difference_as_percent_of_the_mean_size": 6.7, "mean_absolute_difference_in_changes_between_members_as_percent_of_their_mean_size": null}, "r²SCAN-D4 against ωB97M-V": {"on_each_member's_sign": {"agree": 3, "disagree": 0}, "on_each_pair's_order": {"agree": 0, "disagree": 0, "too_close_to_tell": 3}, "mean_difference": -0.4, "mean_absolute_difference_as_percent_of_the_mean_size": 3.7, "mean_absolute_difference_in_changes_between_members_as_percent_of_their_mean_size": null}, "ωB97M(2) against ωB97M-V": {"on_each_member's_sign": {"agree": 3, "disagree": 0}, "on_each_pair's_order": {"agree": 0, "disagree": 0, "too_close_to_tell": 3}, "mean_difference": -1.43, "mean_absolute_difference_as_percent_of_the_mean_size": 13.1, "mean_absolute_difference_in_changes_between_members_as_percent_of_their_mean_size": null}, "CCSD(T) against ωB97M-V": {"on_each_member's_sign": {"agree": 3, "disagree": 0}, "on_each_pair's_order": {"agree": 0, "disagree": 0, "too_close_to_tell": 3}, "mean_difference": 0.133, "mean_absolute_difference_as_percent_of_the_mean_size": 12.2, "mean_absolute_difference_in_changes_between_members_as_percent_of_their_mean_size": null}}}]}